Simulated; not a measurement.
{"what": "The passage of one Rh atom through monolayer GaSe with no defect.", "series": ["Metals through monolayer GaSe with no defect (the metal changes)", "Rh through openings in monolayer GaSe (the opening changes)", "Rh through sheets with no defect (the sheet changes)"], "method": "Plane-wave PAW DFT in our DFT code, with a smooth cutoff about 450 eV, Gaussian smearing of 0.01 eV, a dipole correction and a search for lower electronic states at each minimum and top. Structures, and every value that names no other method, are from r²SCAN+rVV10 on Γ alone, at its own lattice constant. The values of HSE06+rVV10, rev-vdW-DF2, RPBE are single points at those structures, and not their own minima or saddles. HSE06's rVV10 has our DFT code's own fitted damping. RPBE has no dispersion. Each value under energies includes the change that r²SCAN+rVV10 gave on a Γ-centred 3×3 k-mesh. The periodic cell is neutral, with one guest, and the sheet free-standing, with no substrate, metal film or field. Energies are static, with no zero-point or thermal terms, and with collinear spin and no spin–orbit coupling.", "search": "The learned potential PET-MAD-S 1.6 proposed the structures: it dropped the atom on up to ten spots of each face (or of one, where they're alike) and put it at 16 random places in the sheet, all within 2.8 Å of the cell's middle, and relaxed 3 ways through, of which 1 had its minima relaxed in DFT. The minima and tops given here were then relaxed in r²SCAN+rVV10, with every atom free and the cell fixed, the tops by a climbing elastic band. The atom was also dropped on any of the usual sites that those lacked, and straight over the potential's best landing, in r²SCAN+rVV10 itself. The path is the lowest over all those hops, which may be joined through copies by symmetry. Hops that looked far lower than the highest weren't climbed. No path was tried on which the atom stays behind in place of one of the sheet's, so a lower route may exist.", "lab_check": "The barriers are unchecked, as we found no measured one for a metal's passage through a known opening. Against related measurements, mostly on supported sheets or bulk crystals, r²SCAN+rVV10 missed two of our marks. Taking a top under the free atom's energy plus 0.3 eV as passable, it gave 4 of 5 reported outcomes (3 of them inferred with DFT's help), but not the only one that was blocked, Au at bilayer silica. For K on graphene it gave a binding 46% (0.46 eV) stronger, and a height just over 7% lower, than those on graphite, against marks of 25% and 7%. It met our marks on 6 bond lengths in graphene's holes (1.2% off on average; 4 are EXAFS fits of N-doped carbon powders) and on adatoms' sites and magnetism (5 of 6 right, but not Co's site).", "known_errors": "The search can miss a lower path or minimum. A second one, with other random starts and twice the effort, moved 5 of 58 random cases' barriers by over 0.1 eV: one down by 0.4 eV (53%), and four up by 8 to 14%. Another learned potential led DFT to a barrier over 0.1 eV lower in 2 of 27 (by 4 to 5%), and to such a deeper minimum in 1 of 28 (by 7% of its binding). Cells about twice as large moved 10 barriers by 0.05 eV on average (1.5% of their mean, but 45% of the smallest), and their binding energies by up to 7%, though the cases that depend most on the k-mesh weren't among them. In 4 cases VASP, on the same structures, differed by up to 0.02 eV in the barrier (at most 8%) and up to 0.13 eV in the binding energy (29% of that one).", "definitions": "A minimum counts if the guest has pulled none of the sheet's atoms from its place, or else only where no other was found. A landing is the lowest such one that an atom dropped from that side relaxed into, which can lie within the sheet, or at which the proposed paths stopped at over 2.9 Å from the middle on that side, if the way from there has the same top. A barrier is the path's top over that landing, so it leaves out the energy to get away again afterwards. The binding energy is the free atom's and the empty sheet's, less that of the deepest minimum that counts, which needn't lie on the path. A height is over the sheet's middle plane, as that lies about the atom. The solid metal is fcc Rh. An atom is out of its place if it has lost over half of its bonds or, except at a landing, if the guest has taken its site. Such exchanges weren't searched for, and can lie much deeper.", "empty_sheet": {"cell": "Ga32Se32", "unstrained_lattice_constant_A": 3.751, "faces_are_alike": true, "widest_straight_channel_radius_to_the_nuclei_A": 2.17, "cell_moment_muB": {"r²SCAN+rVV10": 0.0, "HSE06+rVV10": 0.0, "rev-vdW-DF2": 0.0, "RPBE": 0.0}, "highest_filled_and_lowest_empty_level_from_the_upper_vacuum_eV": {"r²SCAN+rVV10": [-6.15, -3.47], "HSE06+rVV10": [-6.45, -3.37]}}, "free_atom_moment_muB": {"r²SCAN+rVV10": 3.0, "HSE06+rVV10": 3.0, "rev-vdW-DF2": 3.0, "RPBE": 3.0}, "outcome": "A trap lies on the path, out of which the atom has to climb about 1.2 eV in r²SCAN+rVV10, more than the barrier from above.", "energies": {"barrier_from_above_eV": {"r²SCAN+rVV10": 0.04, "HSE06+rVV10": 0.01, "rev-vdW-DF2": 0.14, "RPBE": 0.13}, "binding_energy_eV": {"r²SCAN+rVV10": 5.01, "HSE06+rVV10": 4.8, "rev-vdW-DF2": 5.21, "RPBE": 4.18}, "top_over_the_free_atom_eV": {"r²SCAN+rVV10": -2.64, "HSE06+rVV10": -2.4, "rev-vdW-DF2": -2.97, "RPBE": -2.08}, "top_over_the_deepest_minimum_eV": {"r²SCAN+rVV10": 2.38, "HSE06+rVV10": 2.39, "rev-vdW-DF2": 2.24, "RPBE": 2.1}, "deepest_minimum_over_the_solid_metal_eV": {"r²SCAN+rVV10": 0.77}, "top_over_the_solid_metal_eV": {"r²SCAN+rVV10": 3.15}}, "agreement": {"barrier_from_above": "The 4 functionals span 0.13 eV, and agree on the sign.", "binding_energy": "The 4 functionals span 1.03 eV (21% of r²SCAN+rVV10's value), and agree on the sign.", "top_over_the_free_atom": "The 4 functionals span 0.89 eV (34% of r²SCAN+rVV10's value), and agree on the sign."}, "landing_from_above": {"height_A": 3.0, "nearest_neighbours_A": {"Ga": [2.22], "Se": [2.4, 2.4, 2.66]}, "guest_hirshfeld_moment_muB": 0.69, "guest_bader_charge_e": -0.05, "sheet_bonds_opened": ["Ga–Se from 2.46 to 3.42 Å", "Ga–Se from 2.46 to 3.41 Å"], "largest_move_of_a_sheet_atom_A": 0.63, "cell_moment_muB": {"r²SCAN+rVV10": 1.0, "HSE06+rVV10": 1.0, "rev-vdW-DF2": 1.0, "RPBE": 1.0}, "highest_filled_and_lowest_empty_level_from_the_upper_vacuum_eV": {"r²SCAN+rVV10": [-5.56, -4.41], "HSE06+rVV10": [-5.97, -3.98]}}, "deepest_minimum": {"height_A": -0.0, "nearest_neighbours_A": {"Ga": [2.5, 2.5, 2.5, 2.51, 2.51, 2.51], "Se": [2.64, 2.64]}, "guest_hirshfeld_moment_muB": 0.42, "guest_bader_charge_e": -0.57, "largest_move_of_a_sheet_atom_A": 0.26, "cell_moment_muB": {"r²SCAN+rVV10": 1.0, "HSE06+rVV10": 1.0, "rev-vdW-DF2": 1.0, "RPBE": 1.0}, "highest_filled_and_lowest_empty_level_from_the_upper_vacuum_eV": {"r²SCAN+rVV10": [-5.18, -4.52], "HSE06+rVV10": [-5.47, -4.26]}}, "top_of_the_path": {"height_A": 2.83, "nearest_neighbours_A": {"Ga": [2.26], "Se": [2.39, 2.39]}, "guest_hirshfeld_moment_muB": 0.78, "guest_bader_charge_e": -0.03, "sheet_bonds_opened": ["Ga–Se from 2.46 to 3.37 Å", "Ga–Se from 2.46 to 3.37 Å"], "largest_move_of_a_sheet_atom_A": 0.7, "cell_moment_muB": {"r²SCAN+rVV10": 1.0, "HSE06+rVV10": 1.0, "rev-vdW-DF2": 1.0, "RPBE": 1.0}, "highest_filled_and_lowest_empty_level_from_the_upper_vacuum_eV": {"r²SCAN+rVV10": [-5.72, -4.64], "HSE06+rVV10": [-6.27, -4.14]}, "energy_of_bending_the_sheet_alone_eV": 2.55}, "path": {"about": "From above to below, in r²SCAN+rVV10, without the finer mesh. Energies count from the landing from above, and the images' include the smearing's entropy.", "steps": [{"minimum_eV": 0.0, "height_A": 3.0, "nearest_neighbours_A": {"Ga": [2.22], "Se": [2.4, 2.4, 2.66]}}, {"hop": "climbed", "top_eV": 0.06, "images_height_A": [3.0, 2.83, 2.41, 2.33, 2.44], "images_eV": [0.0, 0.06, -0.39, -0.31, -0.57], "images_cell_moment_muB": [1.0, 1.0, 1.0, 1.0, 1.0], "its_dips_relaxed": [{"minimum_eV": -0.57, "height_A": 2.45, "nearest_neighbours_A": {"Se": [2.28, 2.6, 2.6], "Ga": [2.37, 2.37]}}]}, {"minimum_eV": -0.57, "height_A": 2.44, "nearest_neighbours_A": {"Se": [2.28, 2.6, 2.6], "Ga": [2.37, 2.37]}}, {"hop": "climbed", "top_eV": -0.15, "images_height_A": [2.44, 2.18, 1.67, 0.89, 0.35, 0.99], "images_eV": [-0.57, -0.38, -0.15, -0.42, -0.94, -0.44], "images_cell_moment_muB": [1.0, 1.0, 1.0, 1.0, 1.0, 1.0], "its_dips_relaxed": [{"minimum_eV": -1.16, "height_A": 0.0, "nearest_neighbours_A": {"Ga": [2.45, 2.45, 2.48, 2.48, 2.49, 2.49]}}]}, {"minimum_eV": -0.44, "height_A": 0.99, "nearest_neighbours_A": {"Ga": [2.3, 2.43, 2.44, 2.5], "Se": [2.69, 2.7, 2.7]}}, {"hop": "climbed", "top_eV": "at one of its ends", "images_height_A": [0.99, 0.81, 0.47, 0.29, 0.13, 0.0], "images_eV": [-0.44, -0.46, -0.78, -1.01, -1.1, -1.16], "images_cell_moment_muB": [1.0, 1.0, 1.0, 1.0, 1.0, 1.0]}, {"minimum_eV": -1.16, "height_A": 0.0, "nearest_neighbours_A": {"Ga": [2.45, 2.45, 2.49, 2.49, 2.49, 2.49]}}, {"hop": "a copy of another by symmetry", "top_eV": "at one of its ends", "images_height_A": [-0.0, -0.13, -0.29, -0.47, -0.81, -0.99], "images_eV": [-1.16, -1.1, -1.01, -0.78, -0.46, -0.44], "images_cell_moment_muB": [1.0, 1.0, 1.0, 1.0, 1.0, 1.0]}, {"minimum_eV": -0.44, "height_A": -0.99, "nearest_neighbours_A": {"Ga": [2.3, 2.43, 2.44, 2.5], "Se": [2.69, 2.7, 2.7]}}, {"hop": "a copy of another by symmetry", "top_eV": -0.15, "images_height_A": [-0.99, -0.35, -0.89, -1.67, -2.18, -2.44], "images_eV": [-0.44, -0.94, -0.42, -0.15, -0.38, -0.57], "images_cell_moment_muB": [1.0, 1.0, 1.0, 1.0, 1.0, 1.0], "its_dips_relaxed": [{"minimum_eV": -1.16, "height_A": -0.0, "nearest_neighbours_A": {"Ga": [2.45, 2.45, 2.48, 2.48, 2.49, 2.49]}}]}, {"minimum_eV": -0.57, "height_A": -2.44, "nearest_neighbours_A": {"Se": [2.28, 2.6, 2.6], "Ga": [2.37, 2.37]}}, {"hop": "a copy of another by symmetry", "top_eV": 0.06, "images_height_A": [-2.44, -2.33, -2.41, -2.83, -3.0], "images_eV": [-0.57, -0.31, -0.39, 0.06, 0.0], "images_cell_moment_muB": [1.0, 1.0, 1.0, 1.0, 1.0], "its_dips_relaxed": [{"minimum_eV": -0.57, "height_A": -2.45, "nearest_neighbours_A": {"Se": [2.28, 2.6, 2.6], "Ga": [2.37, 2.37]}}]}, {"minimum_eV": 0.0, "height_A": -3.0, "nearest_neighbours_A": {"Ga": [2.22], "Se": [2.4, 2.4, 2.66]}}]}, "structures": {"about": "Cartesian positions in Å, from r²SCAN+rVV10, of the guest and of 24 of the sheet's atoms about its way.", "cell": [[15.003, 0.0, 0.0], [-7.501, 12.993, 0.0], [0.0, 0.0, 19.0]], "empty": ["Ga 0.00 2.17 1.22", "Ga 0.00 2.17 -1.22", "Se 1.88 1.08 2.37", "Se 1.88 1.08 -2.37", "Se 0.00 4.33 2.37", "Se 0.00 4.33 -2.37", "Ga 1.88 -1.08 1.22", "Ga 1.88 -1.08 -1.22", "Se 3.75 -2.17 2.37", "Se 3.75 -2.17 -2.37", "Ga 3.75 2.17 1.22", "Ga 3.75 2.17 -1.22", "Se -3.75 -2.17 2.37", "Se -3.75 -2.17 -2.37", "Ga -3.75 2.17 1.22", "Ga -3.75 2.17 -1.22", "Se -1.88 1.08 2.37", "Se -1.88 1.08 -2.37", "Ga 0.00 -4.33 1.22", "Ga 0.00 -4.33 -1.22", "Ga -1.88 -1.08 1.22", "Ga -1.88 -1.08 -1.22", "Se 0.00 -2.17 2.37", "Se 0.00 -2.17 -2.37"], "landing_from_above": ["Rh 0.01 1.62 2.77", "Ga 0.00 2.26 0.65", "Ga 0.00 2.24 -1.73", "Se 2.31 0.96 2.81", "Se 1.95 1.05 -2.51", "Se 0.00 4.24 2.36", "Se 0.00 4.47 -2.63", "Ga 1.92 -0.97 1.37", "Ga 1.88 -1.01 -1.09", "Se 3.79 -2.24 2.37", "Se 3.72 -2.14 -2.29", "Ga 3.76 2.12 1.27", "Ga 3.72 2.16 -1.19", "Se -3.79 -2.24 2.37", "Se -3.72 -2.14 -2.29", "Ga -3.76 2.12 1.26", "Ga -3.73 2.16 -1.19", "Se -2.30 0.97 2.81", "Se -1.95 1.05 -2.51", "Ga 0.00 -4.30 1.27", "Ga 0.00 -4.32 -1.16", "Ga -1.92 -0.97 1.37", "Ga -1.88 -1.01 -1.10", "Se 0.00 -2.11 2.41", "Se 0.00 -2.11 -2.23"], "deepest_minimum": ["Rh 1.88 1.08 0.00", "Ga 0.01 2.16 1.29", "Ga 0.01 2.16 -1.29", "Se 1.87 1.08 2.64", "Se 1.87 1.08 -2.64", "Se 0.00 4.34 2.39", "Se 0.00 4.34 -2.39", "Ga 1.88 -1.07 1.29", "Ga 1.88 -1.07 -1.29", "Se 3.76 -2.17 2.39", "Se 3.76 -2.17 -2.39", "Ga 3.74 2.16 1.29", "Ga 3.74 2.16 -1.29", "Se -3.75 -2.16 2.37", "Se -3.75 -2.16 -2.37", "Ga -3.75 2.17 1.22", "Ga -3.75 2.17 -1.21", "Se -1.89 1.08 2.39", "Se -1.89 1.08 -2.39", "Ga 0.00 -4.33 1.21", "Ga 0.00 -4.33 -1.22", "Ga -1.86 -1.08 1.21", "Ga -1.86 -1.08 -1.22", "Se -0.01 -2.17 2.39", "Se -0.01 -2.17 -2.39"], "top_of_the_path": ["Rh 0.00 1.09 2.80", "Ga 0.00 2.24 0.85", "Ga 0.00 2.23 -1.55", "Se 2.38 0.89 2.81", "Se 1.93 1.06 -2.46", "Se 0.00 4.25 2.30", "Se 0.00 4.43 -2.57", "Ga 1.97 -1.00 1.35", "Ga 1.89 -1.02 -1.10", "Se 3.82 -2.28 2.37", "Se 3.72 -2.15 -2.31", "Ga 3.76 2.15 1.26", "Ga 3.73 2.17 -1.19", "Se -3.82 -2.28 2.37", "Se -3.72 -2.15 -2.31", "Ga -3.76 2.15 1.26", "Ga -3.73 2.17 -1.19", "Se -2.38 0.89 2.81", "Se -1.93 1.06 -2.45", "Ga 0.00 -4.28 1.27", "Ga 0.00 -4.30 -1.16", "Ga -1.97 -1.00 1.34", "Ga -1.89 -1.02 -1.10", "Se 0.00 -2.06 2.42", "Se 0.00 -2.10 -2.24"]}, "run_times": ["relaxation with r²SCAN+rVV10 in our DFT code (4 atoms): 10 s on 8 vCPUs (AMD EPYC).", "starting structures, relaxed by the learned potential PET-MAD-S 1.6 (64 atoms): 26 s on 4 vCPUs (AMD EPYC).", "r²SCAN+rVV10 relaxations in our DFT code, with searches for lower electronic states, 14 runs (64 to 65 atoms): 45 to 1,099 s each on 16 vCPUs (AMD EPYC, Intel Xeon).", "a search for resting places and paths, by the learned potential PET-MAD-S 1.6 (65 atoms): 344 s on 8 vCPUs (Intel Xeon).", "r²SCAN+rVV10 climbing elastic band in our DFT code, with a search for lower electronic states at its top, 3 runs (65 atoms): 414 to 940 s each on 16 vCPUs (AMD EPYC).", "single points in our DFT code, with searches for lower electronic states, by r²SCAN+rVV10, rev-vdW-DF2, RPBE, 5 runs (1 to 65 atoms): 60 to 482 s each on 16 vCPUs (AMD EPYC).", "HSE06+rVV10 single point in our DFT code, started from r²SCAN+rVV10's, with searches for lower electronic states, 3 runs (65 atoms): 430 to 654 s each on 16 vCPUs (AMD EPYC).", "single points in our DFT code, with searches for lower electronic states, by r²SCAN+rVV10 (64 atoms): 59 s on 16 vCPUs (AMD EPYC).", "HSE06+rVV10 single point in our DFT code, started from r²SCAN+rVV10's, with searches for lower electronic states, 2 runs (1 to 64 atoms): 14 to 24 s each on one H200.", "r²SCAN+rVV10 relaxation of the solid metal in our DFT code (1 atoms): 10 s on 8 vCPUs (AMD EPYC)."]}